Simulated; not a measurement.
{"formula": "Na4Ce2Br9", "space_group": "P-3c1", "property": "electric field gradients and quadrupole couplings", "method": {"name": "r²SCAN+U (U = 1 eV on Ce)", "program": "dft", "known_error": "In our tests on 74 crystals, none a known magnet or with a U, 83 quadrupole couplings lay typically 10% from the measured ones, but small ones can be far off, and in four salts with nearly degenerate d orbitals Fe's Mössbauer splittings were mostly 1.6 to 3 times too large."}, "notes": ["The gradients are for atoms at rest. Vzz is the tensor's principal value of largest size. A coupling is the size of eQVzz/h, for the isotope's tabulated quadrupole moment Q (Stone, IAEA, INDC(NDS)-0833, 2021). A site's number counts its element's sites in the structure's order.", "Spin–orbit coupling is left out, which can move the gradients at and beside Ce. In our tests it moved some heavy elements' by next to nothing, and Bi's in Bi₂Se₃ by over half.", "The gradients are those of the magnetic state, whose order, uneven filling of the orbitals or slight distortion can give a site a gradient or an asymmetry that the structure's symmetry forbids. Where it makes a site's atoms differ, the largest is given. An NQR line leaves out the hyperfine field of that order, which would split it.", "The remaining notes are on the crystal's structure and ground state.", "In our tests on UO₂, CeO₂ and CeF₃, the gap in r²SCAN+U was about 1 to 3 eV too narrow (against the measured gaps in Chen and Kaltsoyannis, J. Phys. Chem. C 126, 11426, 2022; Lukens et al., Chemical Science, 2023; and Itoh et al., Journal of Luminescence, 2009).", "r²SCAN+U can choose the wrong magnetic order, or give one to a crystal that really has none."], "caution": "Some of these results are doubtful; see the notes after them.", "structure": {"cell": {"a": 7.501, "c": 20.096}, "sites": [["Na", "4d", "1/3", "2/3", 0.0135], ["Na", "4d", "1/3", "2/3", 0.3238], ["Ce", "4c", 0, 0, 0.1536], ["Br", "6f", 0.3139, 0, 0.25], ["Br", "12g", 0.0229, 0.3577, 0.9161]], "relaxed_in": "r²SCAN+U (U = 1 eV on Ce)", "starting_structure": "a calculated one from the Alexandria database"}, "values": {"sites": {"Na1": {"Vzz_1e21_V_per_m2": 0.087, "asymmetry": 0.0, "isotope": "23Na", "quadrupole_coupling_size_MHz": 0.219, "highest_NQR_line_MHz": 0.109}, "Na2": {"Vzz_1e21_V_per_m2": 0.025, "asymmetry": 0.0, "isotope": "23Na", "quadrupole_coupling_size_MHz": 0.064, "highest_NQR_line_MHz": 0.032}, "Ce": {"Vzz_1e21_V_per_m2": null}, "Br1": {"Vzz_1e21_V_per_m2": -6.11, "asymmetry": 0.25, "Vzz_axis": "at 69° to its shortest bond (to Na)", "isotope": "79Br", "quadrupole_coupling_size_MHz": 45.6, "highest_NQR_line_MHz": 23.1}, "Br2": {"Vzz_1e21_V_per_m2": -5.81, "asymmetry": 0.91, "Vzz_axis": "at 79° to its shortest bond (to Na)", "isotope": "79Br", "quadrupole_coupling_size_MHz": 43.3, "highest_NQR_line_MHz": 24.5}}}, "ground_state": {"method": "r²SCAN+U", "program": "dft", "energy_above_hull_meV_per_atom": 23, "magnetic_order": "ferromagnetic", "kind_of_order_is_decided_in_this_method": false}, "notes_on_the_results": {"notes": ["In 10²¹ V/m², Vzz comes out as +4.7 (asymmetry 0.00) at Ce. That isn't given as a value, since the f shell may be partly filled, and this calculation can't be relied on for which of its orbitals are filled.", "By Löwdin's projections, Br1's p orbital along the axis of Vzz holds 1.88 electrons, and the two across it 1.82 each on average; Br2's p orbital along the axis of Vzz holds 1.91 electrons, and the two across it 1.85 each on average. These counts move charge from anions to cations, so they compare only between sites with like neighbours, and to about 0.03 electron. In our tests an imbalance of under 0.2 electron followed the gradient poorly.", "Where the asymmetry is near 1, Vzz's sign and axis say little.", "The remaining notes are on the crystal's structure and ground state.", "The magnetic order is undecided, since the lowest states are too close to rank with confidence.", "The electrons with a U may settle in several states, and this is the lowest that a search found in this cell."]}, "run_times": {"this_property": ["r²SCAN+U single point with electric field gradients (30 atoms, 50 k-points, spin-polarised): 90 s on 16 vCPUs (Intel Xeon).", "r²SCAN+U single point (30 atoms, 50 k-points, spin-polarised): 3.8 min on 16 vCPUs (Intel Xeon).", "Together these used 85 vCPU-minutes."]}}